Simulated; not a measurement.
{"series": "Exchange of Cl in SiHCl3 with a co-reactant, in the gas", "what_changes": "the co-reactant", "about": "These values are gathered from the members' own records, and the series may have further members that aren't given here. A pair of members is compared in the methods that have both. The methods disagree on it if two put it in opposite orders, each by more than any stated margin, and it's otherwise too close to tell if one is within that margin. Signs are counted likewise. A percentage is null where the mean size is within the margin. Agreement between methods doesn't show that they're right.", "quantities": [{"quantity": "the reaction's enthalpy at 298 K, in kJ/mol", "methods_and_checks": ["Single points, in Gaussian bases, on PBE0-D3(BJ) structures, with shared vibrational and spin–orbit terms. CCSD(T) is in a triple-zeta basis, with MP2's correction to quadruple zeta. A member may never have been made. The check that follows covers only the members that are marked as within it. On 30 measured exchange enthalpies (nearly all the mean, per ligand, of replacing all of a centre's halides, methyls or hydrides with HF or water), ωB97M-V is off by a mean of 5 kJ/mol (11%), and passes the marks that were set beforehand."], "members": [{"member": "HF, which leaves F on the centre and gives H–Cl", "note": "It's within the check.", "ωB97M-V": -49.2, "PBE0-D3(BJ)": -40.9, "r²SCAN-D4": -51.1, "ωB97M(2)": -49.9, "CCSD(T)": -51.6}, {"member": "NH3, which leaves NH2 on the centre and gives H–Cl", "note": "It's within the check.", "ωB97M-V": 21.8, "PBE0-D3(BJ)": 24.4, "r²SCAN-D4": 24.2, "ωB97M(2)": 21.2, "CCSD(T)": 20.7}, {"member": "H2O, which leaves OH on the centre and gives H–Cl", "note": "It's within the check.", "ωB97M-V": -17.9, "PBE0-D3(BJ)": -12.4, "r²SCAN-D4": -18.3, "ωB97M(2)": -18.8, "CCSD(T)": -19.7}], "agreement": {"margin": 4.0, "all methods": {"on_each_member's_sign": {"agree": 3, "disagree": 0}, "on_each_pair's_order": {"agree": 3, "disagree": 0}}, "PBE0-D3(BJ) against ωB97M-V": {"on_each_member's_sign": {"agree": 3, "disagree": 0}, "on_each_pair's_order": {"agree": 3, "disagree": 0}, "mean_difference": 5.47, "mean_absolute_difference_as_percent_of_the_mean_size": 18.4, "mean_absolute_difference_in_changes_between_members_as_percent_of_their_mean_size": 8.0}, "r²SCAN-D4 against ωB97M-V": {"on_each_member's_sign": {"agree": 3, "disagree": 0}, "on_each_pair's_order": {"agree": 3, "disagree": 0}, "mean_difference": 0.0333, "mean_absolute_difference_as_percent_of_the_mean_size": 5.3, "mean_absolute_difference_in_changes_between_members_as_percent_of_their_mean_size": 6.1}, "ωB97M(2) against ωB97M-V": {"on_each_member's_sign": {"agree": 3, "disagree": 0}, "on_each_pair's_order": {"agree": 3, "disagree": 0}, "mean_difference": -0.733, "mean_absolute_difference_as_percent_of_the_mean_size": 2.5, "mean_absolute_difference_in_changes_between_members_as_percent_of_their_mean_size": 0.4}, "CCSD(T) against ωB97M-V": {"on_each_member's_sign": {"agree": 3, "disagree": 0}, "on_each_pair's_order": {"agree": 3, "disagree": 0}, "mean_difference": -1.77, "mean_absolute_difference_as_percent_of_the_mean_size": 6.0, "mean_absolute_difference_in_changes_between_members_as_percent_of_their_mean_size": 1.8}}}, {"quantity": "the saddle point's enthalpy over the separate reactants at 298 K, in kJ/mol", "methods_and_checks": ["Single points, in Gaussian bases, on PBE0-D3(BJ) structures, with shared vibrational and spin–orbit terms. CCSD(T) is in a triple-zeta basis, with MP2's correction to quadruple zeta. A member may never have been made. The check that follows covers only the members that are marked as within it. A check on 9 measured activation energies (of β-hydride elimination from alkyls of B, Al and Ga, and of the decay of SiH4, Si2H6 and GeH4) missed its marks, as only 5 gave a saddle in PBE0. With ωB97M-V added for such saddles, 9 of the same cases give one, and ωB97M-V is off by a mean of 10 kJ/mol (6.3%), and most on Si2H6, whose saddle lies under its products. Its changes between like molecules are 83% off, and too few are clear for a verdict. Any complex of the two reactants isn't calculated here. Where a Lewis acid meets a base such as NH3 or H2O, the barrier from their complex can be higher by 100 kJ/mol or more."], "members": [{"member": "HF, which leaves F on the centre and gives H–Cl", "ωB97M-V": 105.8, "PBE0-D3(BJ)": 102.6, "r²SCAN-D4": 92.0, "ωB97M(2)": 114.8, "CCSD(T)": 119.0}, {"member": "NH3, which leaves NH2 on the centre and gives H–Cl", "ωB97M-V": 53.4, "PBE0-D3(BJ)": 44.1, "r²SCAN-D4": 45.0, "ωB97M(2)": 56.7, "CCSD(T)": 59.4}, {"member": "H2O, which leaves OH on the centre and gives H–Cl", "ωB97M-V": 69.9, "PBE0-D3(BJ)": 64.9, "r²SCAN-D4": 60.7, "ωB97M(2)": 76.5, "CCSD(T)": 79.4}], "agreement": {"margin": 4.0, "all methods": {"on_each_member's_sign": {"agree": 3, "disagree": 0}, "on_each_pair's_order": {"agree": 3, "disagree": 0}}, "PBE0-D3(BJ) against ωB97M-V": {"on_each_member's_sign": {"agree": 3, "disagree": 0}, "on_each_pair's_order": {"agree": 3, "disagree": 0}, "mean_difference": -5.83, "mean_absolute_difference_as_percent_of_the_mean_size": 7.6, "mean_absolute_difference_in_changes_between_members_as_percent_of_their_mean_size": 11.6}, "r²SCAN-D4 against ωB97M-V": {"on_each_member's_sign": {"agree": 3, "disagree": 0}, "on_each_pair's_order": {"agree": 3, "disagree": 0}, "mean_difference": -10.5, "mean_absolute_difference_as_percent_of_the_mean_size": 13.7, "mean_absolute_difference_in_changes_between_members_as_percent_of_their_mean_size": 10.3}, "ωB97M(2) against ωB97M-V": {"on_each_member's_sign": {"agree": 3, "disagree": 0}, "on_each_pair's_order": {"agree": 3, "disagree": 0}, "mean_difference": 6.3, "mean_absolute_difference_as_percent_of_the_mean_size": 8.2, "mean_absolute_difference_in_changes_between_members_as_percent_of_their_mean_size": 10.9}, "CCSD(T) against ωB97M-V": {"on_each_member's_sign": {"agree": 3, "disagree": 0}, "on_each_pair's_order": {"agree": 3, "disagree": 0}, "mean_difference": 9.57, "mean_absolute_difference_as_percent_of_the_mean_size": 12.5, "mean_absolute_difference_in_changes_between_members_as_percent_of_their_mean_size": 13.7}}}]}